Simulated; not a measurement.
{"material": "Fm-3m La(111) on Pnma IrSi(010)", "family": "joints between two conductors", "design": {"substrate": "IrSi", "film": "La Fm-3m", "fit": 1}, "method": "One abrupt interface between two stoichiometric slabs in vacuum, at 0 K, with the film strained to the substrate. Indices are on the axes of each space group's standard setting. Each crystal was relaxed beforehand in r²SCAN+rVV10 in VASP. The learned potential PET-MAD ranked its faces and endings, and with D3 chose the arrangement, and but for magnetic metals and some other magnets set the film's thinning and inner displacements and each slab's far face, which DFT holds as they are. r²SCAN+rVV10 in our DFT code (PAW, 480 eV, dipole correction) relaxed up to 6 Å on each side of the interface, and the same atoms of each slab alone, for up to three pairs of endings. The values are those of the pair with the highest work of separation less the cost of its two cuts, which is the potential's less what the bare slabs gain in DFT.", "check_against_measurements": {"summary": "The works were compared with published values for 30 pairs. The 6 pairs of solid elements, whose values rest on estimated surface energies, were 0.27 J/m² off (root mean square), but the 24 of a metal on a carbide, nitride or boride, mostly measured as liquid drops and then raised by 28% (the median by which the solid metals' calculated surface energies exceed their liquids' measured surface tensions), were 1.3 J/m² too high on average, and their differences hardly beat predicting none (1.15 against 1.26 J/m²). The work functions of 41 faces, nearly all of elements, were 0.31 eV off, and 0.11 eV too low on average. Works between other compounds, and the distance, are unchecked. About a fifth of the library was added after this comparison: most of its magnets, ordered alloys and semimetals, every crystal of over 24 atoms, and those with Pr, Nd or a noble gas.", "properties": {"work of separation": {"bar": "missed, with an error in a change of 1.18 J/m², against a bar of 0.45 and 1.44 for predicting no change", "least_change_taken_as_resolved": "1.45 J/m²"}, "contact potential": {"bar": "missed, with an error in a change of 0.41 eV, against a bar of 0.30 and 0.82 for predicting no change", "least_change_taken_as_resolved": "0.45 eV"}}}, "warnings": ["Nothing tests how far the two crystals would react in time, or whether this interface could be grown. Other faces, endings or oxygen contents can give very different values."], "caution": "Some of these results are doubtful; see the notes after them.", "substrate": {"formula": "IrSi", "space_group": "Pnma", "lattice_lengths_A": [5.529, 3.248, 6.244], "face": "(010)", "cells_in_the_ending": 1, "outer_planes_before_relaxing": "Ir₂Si₂, Ir₂Si₂ at 1.6 Å", "on_the_relaxed_bare_face": "each element's outermost atom lies at a depth of 0.0 Å for Si and 0.1 Å for Ir", "bare_work_function_eV": 5.0}, "film": {"formula": "La", "space_group": "Fm-3m", "lattice_lengths_A": [5.255, 5.255, 5.255], "face": "(111)", "cells_in_the_ending": 1, "outer_planes_before_relaxing": "La, La at 3.0 Å", "note": "The lattice lengths are the unstrained crystal's, and the bare levels the strained film's.", "bare_work_function_eV": 3.34}, "fit": "6 cells of La(111) on 2 of IrSi(010), with [1-21] along [001], in 69.0 Å² and 88 atoms; the film is strained by −0.8% and −3.0% in the plane and +2.5% along its normal", "values": {"work_of_separation_J_per_m2": 3.84, "shortest_distance_across_A": 2.71, "contact_potential_eV": -1.65}, "standard_errors": {}, "definitions": {"work_of_separation_J_per_m2": "The energy to part the interface into two relaxed slabs, with the film still strained.", "shortest_distance_across_A": "The shortest distance between an atom of the substrate and one of the film.", "contact_potential_eV": "The film's work function less the substrate's, on the bare faces that join."}, "search": ["the learned potential PET-MAD, with D3's dispersion, relaxed 32 placings, and has a work of separation of 3.63 J/m² for this one", "IrSi ends, before relaxing and in one cell of its face, in Ir₂Si₂, Ir₂Si₂ at 1.6 Å"], "other_endings": [], "bonding": "shortest distance across 2.71 Å (La–Ir, the film's atom first); contacts within 1.17 times their covalent radii and 0.7 Å of both atoms' shortest: La–Ir 14.5 per nm² at 2.71–3.48 Å, La–Si 21.7 per nm² at 2.85–3.49 Å", "structure": {"cell_A": [[0.0, 6.244, 0.0], [-11.058, 0.0, 0.0], [0.0, 0.0, 35.84]], "symbols": "Ir Ir Si Si Ir Ir Si Si Ir Ir Si Si Ir Ir Si Si Ir Ir Si Si Ir Ir Si Si Ir Ir Si Si Ir Ir Si Si Ir Ir Si Si Ir Ir Si Si Ir Ir Si Si Ir Ir Si Si Ir Ir Si Si Ir Ir Si Si Ir Ir Si Si Ir Ir Si Si La La La La La La La La La La La La La La La La La La La La La La La La", "substrate_atoms": 64, "positions_from_the_learned_potential_A": [[-2.68, 1.86, 6.79], [-5.44, 1.27, 6.79], [-1.73, 5.99, 6.67], [-4.49, 3.38, 6.67], [-2.74, 4.44, 8.09], [-11.04, 4.92, 8.09], [-3.77, 0.39, 8.21], [-1.01, 2.73, 8.21], [-2.78, 1.84, 9.87], [-5.54, 1.28, 9.87], [-1.76, 5.81, 9.84], [-4.52, 3.56, 9.84], [-2.78, 4.4, 11.48], [-0.02, 4.97, 11.48], [-3.77, 0.4, 11.48], [-1.0, 2.72, 11.48], [-2.79, 1.81, 13.11], [-5.55, 1.3, 13.11], [-1.77, 5.82, 13.12], [-4.52, 3.52, 13.1], [-2.76, 4.37, 14.78], [-0.01, 4.97, 14.8], [-3.76, 0.43, 14.78], [-1.02, 2.66, 14.78], [-2.76, 1.78, 16.58], [-5.54, 1.29, 16.46], [-1.73, 5.85, 16.39], [-4.48, 3.45, 16.28], [-2.85, 4.4, 17.86], [-0.09, 4.94, 18.0], [-3.97, 0.28, 18.07], [-1.06, 2.8, 18.1], [-8.2, 1.86, 6.79], [-10.97, 1.27, 6.79], [-7.26, 5.99, 6.67], [-10.02, 3.38, 6.67], [-8.27, 4.44, 8.09], [-5.51, 4.92, 8.09], [-9.3, 0.39, 8.21], [-6.54, 2.73, 8.21], [-8.31, 1.84, 9.87], [-0.01, 1.28, 9.87], [-7.29, 5.81, 9.84], [-10.05, 3.56, 9.84], [-8.31, 4.4, 11.48], [-5.55, 4.97, 11.48], [-9.3, 0.4, 11.48], [-6.53, 2.72, 11.48], [-8.33, 1.83, 13.12], [-0.04, 1.29, 13.11], [-7.3, 5.85, 13.1], [-10.08, 3.53, 13.12], [-8.31, 4.4, 14.72], [-5.53, 4.97, 14.69], [-9.35, 0.43, 14.74], [-6.55, 2.71, 14.74], [-8.31, 1.85, 16.44], [-0.01, 1.3, 16.56], [-7.3, 5.91, 16.26], [-10.09, 3.51, 16.38], [-8.39, 4.45, 17.79], [-5.65, 4.89, 17.68], [-9.35, 0.34, 18.03], [-6.68, 2.76, 18.06], [-4.58, 6.11, 29.17], [-6.42, 0.89, 26.29], [-4.2, 5.88, 22.79], [-4.3, 2.93, 19.74], [-8.27, 6.11, 29.17], [-10.11, 0.89, 26.29], [-7.69, 0.15, 23.47], [-9.68, 5.79, 20.9], [-6.42, 2.98, 29.17], [-8.27, 4.02, 26.29], [-6.63, 3.41, 22.75], [-6.7, 0.12, 19.74], [-0.9, 6.11, 29.17], [-2.74, 0.89, 26.29], [-0.95, 0.03, 23.49], [-1.24, 3.62, 21.0], [-10.11, 2.98, 29.17], [-0.9, 4.02, 26.29], [-9.82, 3.08, 23.53], [-9.33, 2.72, 19.76], [-2.74, 2.98, 29.17], [-4.58, 4.02, 26.29], [-3.13, 2.77, 23.57], [-1.66, 0.42, 19.76]], "relaxed_positions_A": [[-2.68, 1.86, 6.79], [-5.44, 1.27, 6.79], [-1.73, 5.99, 6.67], [-4.49, 3.38, 6.67], [-2.74, 4.44, 8.09], [-11.04, 4.92, 8.09], [-3.77, 0.39, 8.21], [-1.01, 2.73, 8.21], [-2.78, 1.84, 9.87], [-5.54, 1.28, 9.87], [-1.76, 5.81, 9.84], [-4.52, 3.56, 9.84], [-2.78, 4.4, 11.48], [-0.02, 4.97, 11.48], [-3.77, 0.4, 11.48], [-1.0, 2.72, 11.48], [-2.77, 1.83, 13.09], [-5.54, 1.29, 13.1], [-1.79, 5.84, 13.11], [-4.53, 3.51, 13.09], [-2.77, 4.36, 14.76], [-0.04, 4.98, 14.76], [-3.74, 0.43, 14.77], [-1.02, 2.65, 14.78], [-2.75, 1.78, 16.56], [-5.52, 1.28, 16.4], [-1.74, 5.85, 16.39], [-4.47, 3.44, 16.26], [-2.86, 4.39, 17.87], [-0.08, 4.98, 17.98], [-3.98, 0.28, 18.05], [-1.06, 2.82, 18.07], [-8.2, 1.86, 6.79], [-10.97, 1.27, 6.79], [-7.26, 5.99, 6.67], [-10.02, 3.38, 6.67], [-8.27, 4.44, 8.09], [-5.51, 4.92, 8.09], [-9.3, 0.39, 8.21], [-6.54, 2.73, 8.21], [-8.31, 1.84, 9.87], [-0.01, 1.28, 9.87], [-7.29, 5.81, 9.84], [-10.05, 3.56, 9.84], [-8.31, 4.4, 11.48], [-5.55, 4.97, 11.48], [-9.3, 0.4, 11.48], [-6.53, 2.72, 11.48], [-8.31, 1.85, 13.11], [-0.02, 1.27, 13.08], [-7.31, 5.86, 13.09], [-10.1, 3.51, 13.11], [-8.33, 4.4, 14.69], [-5.54, 4.98, 14.69], [-9.37, 0.42, 14.72], [-6.55, 2.73, 14.71], [-8.3, 1.86, 16.35], [0.01, 1.3, 16.55], [-7.31, 5.92, 16.22], [-10.11, 3.5, 16.35], [-8.39, 4.43, 17.71], [-5.65, 4.89, 17.64], [-9.31, 0.32, 17.96], [-6.7, 2.75, 18.0], [-4.43, 6.36, 29.3], [-6.28, 1.15, 26.42], [-4.37, 6.01, 22.81], [-4.4, 2.95, 19.72], [-8.12, 6.36, 29.3], [-9.96, 1.15, 26.42], [-7.84, -0.06, 23.5], [-9.68, 5.73, 20.85], [-6.28, 3.24, 29.3], [-8.12, 4.27, 26.42], [-6.7, 3.17, 22.74], [-6.65, 0.1, 19.7], [-0.75, 6.36, 29.3], [-2.59, 1.15, 26.42], [-1.03, 0.05, 23.48], [-1.35, 3.68, 20.95], [-9.96, 3.24, 29.3], [-0.75, 4.27, 26.42], [-10.12, 2.98, 23.41], [-9.36, 2.68, 19.62], [-2.59, 3.24, 29.3], [-4.43, 4.27, 26.42], [-3.29, 2.9, 23.55], [-1.68, 0.47, 19.72]], "largest_force_eV_per_A": 0.069}, "notes_on_the_results": {"warnings": ["The joined cell has rearranged, moving an atom of La in La by 3.3 Å, and another search could end elsewhere.", "Alone, the slab of La has rearranged, moving an atom of La by 2.1 Å. Its bare levels are that slab's, and the work is measured against it.", "In the joined cell, through much of the slab of La, some distances between neighbours have changed by about 0.5 Å beyond any strain, so it may no longer have the structure that is named."]}, "run_times": ["structure search with the learned potential PET-MAD and D3 (88 atoms): 181 s on 16 vCPUs (AMD EPYC).", "r²SCAN+rVV10 relaxation of a slab in our DFT code (88 atoms): 1,151 s on 16 vCPUs (Intel Xeon).", "r²SCAN+rVV10 single point of a slab in our DFT code, 2 runs (64 to 88 atoms): 113 to 320 s each on 16 vCPUs (Intel Xeon).", "r²SCAN+rVV10 relaxation of a slab in our DFT code (64 atoms): 163 s on 16 vCPUs (Intel Xeon).", "r²SCAN+rVV10 relaxation of a slab in our DFT code (24 atoms): 766 s on 16 vCPUs (Intel Xeon).", "r²SCAN+rVV10 single point of a slab in our DFT code (24 atoms): 147 s on 16 vCPUs (Intel Xeon)."]}